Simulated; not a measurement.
{"formula": "BaSrCa2S4", "space_group": "Imma", "property": "surface energy and band edges", "of": {"face": "(1 1 0)", "termination": "BaSrCa2S4, with BaSrCa2S4 at 2.97 Å beneath it as cut"}, "method": {"name": "r²SCAN+rVV10 on a slab, with HSE06 for the band edges that are marked so", "program": "dft", "known_error": "In our tests on ten faces, ionisation energies were on average 0.4 eV off in HSE06 and 0.8 in r²SCAN, and up to 1.1 and 1.7 too low (MgO), and seven faces' affinities 0.3 and 0.4 eV off on average, and up to 0.9 and 1.2; the surface energy is untested."}, "notes": ["The cut breaks 5.7 Ca–S (2.86 to 2.92 Å), 2.8 Ba–S (3.09 Å) and 2.8 Sr–S (3.03 Å) bonds per nm², for the two new faces together.", "The slab is bare and stoichiometric. A learned potential (PET-OMat) chose its cut and starting positions, from which r²SCAN+rVV10 relaxed it, with its middle held. A reconstruction may have been missed.", "The remaining notes are on the crystal's structure and ground state.", "The gap in r²SCAN+rVV10 is typically 20 to 30% too narrow, by our tests."], "structure": {"cell": {"a": 8.392, "b": 8.426, "c": 11.894}, "sites": [["Ba", "4c", 0.25, 0.25, 0.25], ["Sr", "4a", 0, 0, 0], ["Ca", "4b", 0, 0, 0.5], ["Ca", "4d", 0.25, 0.25, 0.75], ["S", "8h", 0, 0.019, 0.7455], ["S", "8i", 0.2414, 0.25, 0.5092]], "relaxed_in": "r²SCAN+rVV10", "starting_structure": "a calculated one from the Alexandria database", "slab": {"atoms": 48, "thickness_A": 17.8, "surface_cell": {"a": 8.41, "b": 8.41, "gamma": 90.0}}}, "values": {"surface_energy_J_per_m2": 0.53, "ionisation_energy_eV": 4.75, "electron_affinity_eV": 2.25, "ionisation_energy_hse06_eV": 5.08, "electron_affinity_hse06_eV": 1.96, "gap_at_face_eV": 2.5, "tensile_surface_stress_averaged_over_directions_N_per_m": 1.0, "outer_atoms_move_out_from_slab_middle_A": {"S": {"least": -0.07, "greatest": 0.08}, "Sr": -0.08, "Ca": -0.16, "Ba": 0.19}}, "ground_state": {"method": "r²SCAN+rVV10", "program": "dft", "energy_above_hull_meV_per_atom": 42, "magnetic_order": "none"}, "run_times": {"this_property": ["The learned potential PET-OMat, first guess at the structure, which DFT may not use (16 atoms): 9 s on 4 vCPUs (AMD EPYC).", "The learned potential PET-OMat, screening and relaxations of candidate slabs, 2 runs (at most 128 atoms): 48 s (1 face) and 2.8 min (12 faces) on 16 vCPUs (Intel Xeon).", "r²SCAN+rVV10 relaxation in a fixed cell, 4 runs (4 k-points, cell with vacuum): from 15 s (32 atoms, 5 steps) to 24 s (48 atoms, 4 steps) on 16 vCPUs, summing to 79 s.", "r²SCAN+rVV10 single point, 5 runs (9 k-points, cell with vacuum): from 11 s (32 atoms) to 27 s (48 atoms) on 16 vCPUs (AMD EPYC), summing to 1.8 min.", "r²SCAN+rVV10 single point, 4 runs: from 20 s (16 atoms, 45 k-points) to 34 s (32 atoms, 4 k-points, cell with vacuum) on 4 vCPUs (AMD EPYC), summing to 1.8 min.", "r²SCAN+rVV10 single point with band energies, 2 runs (48 atoms, 9 k-points, cell with vacuum): 47 s (bands at 13 k-points) and 48 s (bands at 16 k-points) on 16 vCPUs (AMD EPYC).", "r²SCAN+rVV10 single point with band energies, 2 runs (16 atoms, bands at 1 k-point): 9 s (3×3×3 k-mesh) and 9 s (16 k-points) on 4 vCPUs (AMD EPYC).", "HSE06 single point, 3 runs: from 14 s (16 atoms, 3×3×3 k-mesh) to 45 s (32 atoms, 4 k-points, cell with vacuum) on 16 vCPUs (AMD EPYC), summing to 93 s.", "Together these used 2.8 vCPU-hours.", "These runs were for 2 cuts of its faces together."]}}